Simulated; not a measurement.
{"formula": "KMnCr2O8", "space_group": "P-1", "property": "magnetic ground state among collinear orders", "method": {"name": "r²SCAN+U (U = 1.7 eV on Mn and 1 eV on Cr)", "program": "dft", "known_error": "On oxides and halides with a U in our tests, it told rightly whether a magnet has a net moment or is an antiferromagnet in 158 of 184, missed measured ordered moments by 0.3 μB on average, and gave an order to 10 of 11 that really have none. Its competing phases and elements may have used any of our builds. Put on one zero, their energies agreed within 0.13 meV per atom in nine of ten, but about one magnetic run in fifty ended in another state."}, "notes": ["The moments are spins alone, and a site's is that within a sphere whose radius is about 0.4 of its atom's shortest bond.", "A label such as O2 counts that element's sites, in the structure's order.", "In our tests on oxides, the gap in r²SCAN with a U missed measured ones by 0.5 eV on average, and was about as often too wide as too narrow."], "caution": "Some of these results are doubtful; see the notes after them.", "structure": {"cell": {"a": 4.98, "b": 5.098, "c": 7.724, "alpha": 83.36, "beta": 85.94, "gamma": 66.71}, "sites": [["K", "1a", 0, 0, 0], ["Mn", "1b", 0, 0, 0.5], ["Cr", "2i", 0.3846, 0.3702, 0.2934], ["O", "2i", 0.2486, 0.7928, 0.6883], ["O", "2i", 0.2224, 0.2311, 0.4499], ["O", "2i", 0.2746, 0.713, 0.3138], ["O", "2i", 0.3046, 0.3291, 0.1048]], "relaxed_in": "r²SCAN+U (U = 1.7 eV on Mn and 1 eV on Cr)", "starting_structure": "a calculated one from the Open Quantum Materials Database"}, "values": {"magnetic_order": "antiferromagnetic", "kind_of_order_is_decided_in_this_method": true, "net_moment_μB_per_formula_unit": 0.0, "site_moments_μB": {"Mn": [3.25, -3.25], "Cr": [0.04, -0.04], "O2": [0.03, -0.03]}, "list_of_orders": [{"order": "the ground state's order (spins opposed in all of the Mn–Mn pairs at 4.98 Å, all at 5.10 Å and none at 7.72 Å)", "energy_meV_per_magnetic_atom": -12.1}, {"order": "spins opposed in none of the Mn–Mn pairs at 4.98 Å, all at 5.10 Å and none at 7.72 Å", "energy_meV_per_magnetic_atom": -12.1}, {"order": "spins opposed in none of the Mn–Mn pairs at 4.98 Å, all at 5.10 Å and all at 7.72 Å", "energy_meV_per_magnetic_atom": -12.1}, {"order": "spins opposed in all of the Mn–Mn pairs at 4.98 Å, all at 5.10 Å and all at 7.72 Å", "energy_meV_per_magnetic_atom": -12.1}, {"order": "parallel spins", "energy_meV_per_magnetic_atom": 0}]}, "ground_state": {"method": "r²SCAN+U", "program": "dft", "energy_above_hull_meV_per_atom": 13}, "notes_on_the_results": {"notes": ["By their coarse meshes of k-points, the list's energies can be several meV off.", "Spins are opposed in all of the Mn–Mn pairs at 4.98 Å and in all at 5.10 Å. The spins form alternating (110) layers, 4.2 Å apart.", "This is the lowest state found from eight collinear starts. The list's distances and energies, per Mn, are from rougher runs with fewer k-points, on the structure relaxed from parallel spins. With the full k-points, and relaxed only where that promised a gain, this state lies 12.1 meV per Mn below parallel spins. Relaxing this order promised next to no gain, so its structure is the one to which the parallel start relaxed. The list leaves out further states, from −1.2 up.", "The electrons with a U may settle in several states, and this is the lowest that a search found in this cell."]}}